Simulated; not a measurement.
{"material": "amorphous SiO₂/largely crystalline HfO₂ with an oxide layer of 75% Sm and 25% Ti", "family": "dipole layers between amorphous silica and largely crystalline hafnia", "design": {"dopant": "Ti", "codopant": "Sm", "share": 75}, "added_cations_1e14_per_cm2": {"Sm": 5.44, "Ti": 1.81}, "method": "Learned potentials made this structure. NEP89 quenched the two films, and PET-MAD relaxed them, and then, with every mass set to 25 u, melted the middle of the stack at 5000 K, held it at 3200 K for 4.5 ps, cooled it to 1400 K in 9 ps and then to 100 K, and relaxed it. r²SCAN in our DFT code at 500 eV (PAW, Γ point, dipole correction) then relaxed it for up to 12 steps, towards 0.12 eV/Å. Atoms tagged 0 stayed where the potentials put them, and those tagged 2 moved as one body. The undoped stacks' and crystalline oxides' values were calculated beforehand in our DFT code, with the same PAW files. A threshold shift is the vacuum step of a blank, which is the same stack with a layer of HfO₂, less this stack's. The learned potential is poor for open 4f shells, so it melted Y in place of Sm, and only the DFT relaxation tells the two apart. There Sm is trivalent, with its 4f electrons held in the core, so their levels are left out of the gap.", "check_against_measurements": "This method missed its check: for six elements, differences between mean shifts were 0.32 V off, where 0.25 was allowed and predicting no change gives 0.44. That supports a large change's direction, and not its size. The other quantities are unchecked. No measured shift was compared for Sm. Measured with Ti alone, in other stacks: about +0.25 V for 1 nm of its oxide (Maeng et al., Applied Physics Letters 96, 082905, 2010).", "limits": "There is no silicon channel, gate metal or fixed charge, and the layer was put at the interface by hand. The potentials have no explicit long-range electrostatics. PET-MAD's energies favour large dipoles more than r²SCAN's do, so it probably exaggerates differences between layers. The slab's free faces can set its gap. The melt's height is fixed by an assumed volume for each oxide, which the added thickness mostly repeats.", "note": "This is one small glass. Its step scatters from glass to glass by 0.6 to 1.2 V, depending on the layer, so only the mean of many is a prediction. A state's shares are as our DFT code divides it among the atoms, and another division would give other shares.", "caution": "Some of these results are doubtful; see the notes after them.", "zero_of_the_shifts": "The blank only adds HfO₂ to HfO₂, which should shift nothing, yet its vacuum step lies 0.26 ± 0.05 V from that of the stack with no layer, for an unknown cause. So the zero of these shifts is unsure by about that much, and those from the blank were mostly more negative than the measured ones.", "threshold_shift_of_all_cells_V": {"mean": -0.375, "standard_error": 0.073, "cells": 128, "mean_from_the_stack_with_no_layer": -0.11}, "r2SCAN": {"vacuum_step_hafnia_less_silica_eV": -1.264, "slab_gap_eV": 3.538, "highest_filled_state_shares": {"Si": 0.0, "O": 0.95, "Hf": 0.05, "Sm": 0.0, "Ti": 0.0}, "lowest_empty_state_shares": {"Si": 0.0, "O": 0.21, "Hf": 0.03, "Sm": 0.01, "Ti": 0.74}, "threshold_shift_V": -0.531, "largest_force_left_eV_per_angstrom": 0.12, "dopants": {"Sm": {"effective_coordination_number": 4.99, "oxygen_bond_angstrom": 2.297, "share_of_its_oxygens_on_Si": 0.54, "share_of_its_oxygens_on_Hf": 0.5}, "Ti": {"effective_coordination_number": 3.85, "oxygen_bond_angstrom": 1.833, "share_of_its_oxygens_on_Si": 0.38, "share_of_its_oxygens_on_Hf": 0.62}}, "Si_O_Si_bridges": 41, "oxygens_on_one_Si": 14, "O_O_bonds": 0}, "structure_from_the_learned_potentials": {"cell_angstrom": [10.5, 10.5, 29.0], "elements": "Si O O Si O O Si O O O O O O O O O O O Si Si O Si O O O O Si Si O O Si O O Si Si O Si O Si Si O O O O Si Si O O O O O O O Si Si O O O Si Si Si O O Si O O O Si O O O Si O O O O Hf O O O O Hf O O O O Hf O O O O O O Hf O Hf O O Hf O O O O Hf Hf Hf Hf Hf O Hf Hf Hf Hf O Hf Hf Hf O Hf O O O O Hf O Hf O O O O O O O O O O Hf O O Hf O Hf O O O O O O Sm O O O Sm Sm O O O O O Sm Ti Sm O Sm Ti", "tags": "001001101000110110010000100110111011001001111000011011011100100101110101111211211112112222121222212212221121211121221122111221112212122211222112111111111111111111111", "positions_angstrom": [[9.808, 4.388, 5.946], [6.827, 3.411, 7.74], [0.564, 8.136, 10.572], [0.954, 9.727, 6.393], [6.502, 7.398, 5.397], [2.903, 8.3, 9.213], [2.959, 4.476, 9.107], [2.878, 5.903, 8.302], [8.53, 7.618, 9.728], [0.759, 0.532, 5.408], [5.803, 4.938, 5.949], [9.678, 7.114, 7.401], [6.293, 8.284, 12.484], [4.624, 9.952, 11.038], [9.866, 4.404, 7.561], [2.907, 7.67, 11.821], [2.366, 3.419, 13.079], [4.779, 7.23, 7.234], [6.358, 0.833, 6.381], [9.029, 3.308, 11.748], [8.28, 4.0, 5.552], [10.03, 7.358, 5.838], [0.396, 3.266, 5.453], [7.738, 0.859, 7.28], [6.342, 4.424, 10.121], [0.888, 8.255, 5.712], [6.811, 3.658, 6.143], [3.054, 7.388, 13.432], [2.095, 10.11, 11.035], [4.859, 0.7, 7.097], [10.387, 4.369, 9.118], [4.902, 6.809, 9.803], [8.102, 1.911, 11.673], [3.263, 0.778, 7.532], [5.893, 3.364, 9.049], [3.238, 4.522, 10.756], [3.914, 7.117, 8.578], [10.159, 9.804, 7.415], [7.578, 1.062, 10.362], [6.037, 6.415, 6.592], [4.265, 3.652, 8.559], [4.972, 3.675, 12.407], [6.297, 1.852, 9.689], [1.451, 3.856, 9.029], [4.589, 5.372, 14.973], [0.844, 1.93, 6.258], [7.196, 6.24, 7.751], [6.655, 10.052, 5.4], [10.175, 5.834, 5.271], [3.256, 1.802, 11.494], [10.339, 5.779, 9.953], [2.39, 1.992, 6.821], [4.298, 6.205, 13.533], [3.454, 0.44, 10.617], [7.415, 8.677, 5.794], [1.71, 6.702, 13.958], [9.501, 3.462, 10.161], [3.312, 0.918, 9.116], [9.21, 0.554, 7.927], [8.287, 7.394, 8.169], [3.48, 3.399, 11.938], [6.299, 2.237, 5.537], [8.869, 8.301, 5.15], [2.129, 8.473, 10.643], [10.222, 1.77, 7.458], [9.168, 7.175, 12.157], [10.34, 3.009, 12.684], [5.932, 9.859, 12.034], [7.6, 8.695, 7.437], [8.907, 0.673, 9.499], [2.43, 9.941, 7.061], [9.792, 7.145, 10.659], [6.266, 2.49, 19.208], [9.487, 9.088, 16.433], [6.15, 5.114, 20.192], [6.213, 8.991, 23.838], [4.827, 3.68, 19.834], [6.452, 0.017, 20.12], [2.715, 8.994, 23.84], [0.612, 0.38, 17.654], [2.773, 4.034, 20.21], [7.881, 0.059, 15.86], [7.499, 5.472, 17.623], [4.46, 6.588, 21.836], [1.142, 8.724, 19.038], [10.106, 2.395, 19.497], [4.458, 2.59, 23.412], [9.711, 6.552, 23.797], [0.962, 9.313, 22.027], [2.712, 3.739, 23.85], [0.677, 3.822, 16.157], [6.209, 1.297, 23.783], [4.076, 8.893, 19.097], [2.712, 10.428, 22.307], [0.954, 1.342, 21.827], [6.214, 10.428, 22.31], [4.458, 1.338, 21.827], [2.541, 0.706, 20.012], [9.713, 10.432, 22.313], [9.713, 8.996, 23.845], [9.283, 7.556, 18.98], [4.463, 9.311, 22.021], [7.962, 1.341, 21.831], [4.463, 7.844, 23.417], [1.475, 2.435, 20.11], [10.36, 2.318, 17.308], [0.959, 2.59, 23.417], [2.527, 4.297, 17.268], [6.206, 3.739, 23.84], [9.789, 9.429, 18.508], [7.869, 6.198, 19.527], [8.048, 1.443, 19.588], [7.964, 7.844, 23.418], [6.672, 7.736, 18.617], [6.21, 5.179, 22.316], [2.71, 5.18, 22.323], [2.599, 9.965, 18.43], [7.131, 10.15, 10.97], [0.962, 7.846, 23.422], [9.71, 1.3, 23.788], [7.991, 4.246, 12.546], [4.264, 0.102, 17.129], [3.638, 8.718, 14.159], [9.712, 5.182, 22.324], [7.965, 6.59, 21.835], [0.5, 10.06, 15.525], [1.827, 2.615, 18.112], [6.912, 1.77, 15.525], [7.962, 4.064, 22.03], [7.966, 9.313, 22.025], [1.831, 5.847, 18.038], [2.712, 6.551, 23.793], [2.203, 9.201, 16.388], [2.708, 1.297, 23.778], [0.961, 4.066, 22.035], [6.215, 6.548, 23.788], [6.784, 7.119, 16.573], [9.457, 10.456, 20.183], [4.457, 4.061, 22.025], [7.96, 2.593, 23.417], [9.709, 3.741, 23.849], [5.813, 9.552, 18.501], [4.479, 4.02, 17.912], [0.958, 6.593, 21.839], [9.735, 1.186, 15.667], [2.369, 0.792, 14.844], [5.768, 4.257, 14.979], [8.445, 2.635, 17.769], [6.559, 2.609, 13.47], [0.409, 10.024, 13.6], [3.141, 4.729, 15.374], [7.966, 0.076, 18.019], [1.286, 1.242, 12.84], [0.721, 6.669, 19.587], [5.778, 0.519, 13.129], [6.448, 9.154, 16.424], [5.015, 6.488, 16.081], [7.706, 6.988, 14.783], [9.568, 5.288, 20.188], [6.582, 3.43, 17.031], [3.526, 10.053, 15.476], [5.633, 5.819, 11.465], [8.165, 9.643, 14.071], [1.048, 4.674, 14.18], [7.975, 8.038, 13.368]]}, "structure_after_r2SCAN": {"cell_angstrom": [10.5, 10.5, 29.0], "elements": "Si O O Si O O Si O O O O O O O O O O O Si Si O Si O O O O Si Si O O Si O O Si Si O Si O Si Si O O O O Si Si O O O O O O O Si Si O O O Si Si Si O O Si O O O Si O O O Si O O O O Hf O O O O Hf O O O O Hf O O O O O O Hf O Hf O O Hf O O O O Hf Hf Hf Hf Hf O Hf Hf Hf Hf O Hf Hf Hf O Hf O O O O Hf O Hf O O O O O O O O O O Hf O O Hf O Hf O O O O O O Sm O O O Sm Sm O O O O O Sm Ti Sm O Sm Ti", "tags": "001001101000110110010000100110111011001001111000011011011100100101110101111211211112112222121222212212221121211121221122111221112212122211222112111111111111111111111", "positions_angstrom": [[9.808, 4.388, 5.946], [6.827, 3.411, 7.74], [0.531, 8.196, 10.455], [0.954, 9.727, 6.393], [6.502, 7.398, 5.397], [2.9, 8.315, 9.154], [2.948, 4.472, 9.081], [2.878, 5.903, 8.302], [8.513, 7.565, 9.736], [0.759, 0.532, 5.408], [5.803, 4.938, 5.949], [9.678, 7.114, 7.401], [6.315, 8.274, 12.426], [4.614, 9.927, 10.978], [9.866, 4.404, 7.561], [2.84, 7.684, 11.737], [2.236, 3.44, 12.972], [4.779, 7.23, 7.234], [6.358, 0.833, 6.381], [8.929, 3.389, 11.642], [8.28, 4.0, 5.552], [10.03, 7.358, 5.838], [0.396, 3.266, 5.453], [7.738, 0.859, 7.28], [6.358, 4.374, 10.095], [0.888, 8.255, 5.712], [6.811, 3.658, 6.143], [2.998, 7.463, 13.35], [2.083, 10.132, 10.972], [4.859, 0.7, 7.097], [10.405, 4.379, 9.094], [4.901, 6.816, 9.798], [8.041, 1.968, 11.588], [3.263, 0.778, 7.532], [5.872, 3.341, 9.028], [3.159, 4.528, 10.715], [3.914, 7.117, 8.578], [10.159, 9.804, 7.415], [7.54, 1.058, 10.314], [6.037, 6.415, 6.592], [4.265, 3.652, 8.559], [4.875, 3.741, 12.392], [6.245, 1.808, 9.637], [1.447, 3.829, 8.974], [4.509, 5.431, 14.874], [0.844, 1.93, 6.258], [7.196, 6.24, 7.751], [6.655, 10.052, 5.4], [10.175, 5.834, 5.271], [3.29, 1.809, 11.477], [10.404, 5.778, 9.96], [2.39, 1.992, 6.821], [4.234, 6.292, 13.465], [3.461, 0.452, 10.6], [7.415, 8.677, 5.794], [1.657, 6.818, 13.911], [9.46, 3.487, 10.083], [3.307, 0.95, 9.106], [9.21, 0.554, 7.927], [8.287, 7.394, 8.169], [3.406, 3.426, 11.896], [6.299, 2.237, 5.537], [8.869, 8.301, 5.15], [2.102, 8.503, 10.56], [10.222, 1.77, 7.458], [9.245, 7.156, 12.143], [10.19, 3.082, 12.621], [5.911, 9.833, 11.986], [7.6, 8.695, 7.437], [8.9, 0.67, 9.496], [2.43, 9.941, 7.061], [9.82, 7.148, 10.629], [6.146, 2.542, 19.161], [9.377, 9.079, 16.334], [6.012, 5.157, 20.051], [6.073, 9.03, 23.708], [4.68, 3.724, 19.734], [6.322, 0.048, 19.987], [2.574, 9.032, 23.71], [0.509, 0.399, 17.518], [2.603, 4.162, 20.085], [7.778, 0.076, 15.77], [7.454, 5.559, 17.499], [4.319, 6.627, 21.705], [1.035, 8.772, 18.893], [9.984, 2.419, 19.389], [4.318, 2.629, 23.281], [9.571, 6.591, 23.666], [0.821, 9.351, 21.896], [2.571, 3.778, 23.719], [0.566, 3.798, 16.017], [6.069, 1.336, 23.652], [3.948, 8.942, 18.994], [2.572, 10.466, 22.176], [0.813, 1.381, 21.696], [6.073, 10.467, 22.179], [4.317, 1.376, 21.696], [2.404, 0.771, 19.891], [9.572, 10.471, 22.182], [9.573, 9.034, 23.714], [9.161, 7.601, 18.881], [4.322, 9.349, 21.89], [7.822, 1.38, 21.7], [4.323, 7.883, 23.286], [1.33, 2.506, 20.003], [10.26, 2.318, 17.18], [0.819, 2.629, 23.286], [2.416, 4.286, 17.074], [6.066, 3.778, 23.709], [9.678, 9.453, 18.408], [7.747, 6.253, 19.421], [7.924, 1.472, 19.471], [7.824, 7.883, 23.287], [6.546, 7.781, 18.499], [6.069, 5.218, 22.185], [2.57, 5.218, 22.192], [2.492, 10.03, 18.316], [7.128, 10.153, 10.952], [0.822, 7.885, 23.291], [9.569, 1.338, 23.657], [7.892, 4.372, 12.382], [4.157, 0.173, 17.037], [3.584, 8.819, 14.024], [9.571, 5.221, 22.193], [7.824, 6.629, 21.704], [0.401, 10.027, 15.429], [1.701, 2.645, 18.013], [6.777, 1.761, 15.472], [7.822, 4.103, 21.899], [7.825, 9.352, 21.894], [1.744, 5.894, 17.705], [2.572, 6.59, 23.662], [2.136, 9.215, 16.278], [2.567, 1.336, 23.647], [0.82, 4.104, 21.904], [6.074, 6.587, 23.657], [6.704, 7.177, 16.465], [9.331, 10.493, 20.064], [4.317, 4.1, 21.894], [7.819, 2.632, 23.286], [9.569, 3.78, 23.718], [5.68, 9.587, 18.378], [4.323, 4.028, 17.819], [0.817, 6.632, 21.708], [9.637, 1.18, 15.529], [2.242, 0.837, 14.777], [5.726, 4.364, 14.85], [8.349, 2.628, 17.659], [6.494, 2.605, 13.392], [0.329, 9.931, 13.512], [3.084, 4.724, 15.219], [7.859, 0.09, 17.901], [1.159, 1.24, 12.724], [0.673, 6.639, 19.398], [5.714, 0.473, 13.088], [6.321, 9.193, 16.297], [4.933, 6.529, 16.003], [7.687, 7.021, 14.693], [9.416, 5.302, 20.056], [6.458, 3.505, 16.948], [3.428, 10.108, 15.376], [5.773, 5.85, 11.51], [8.115, 9.701, 13.96], [0.847, 4.774, 14.031], [8.007, 8.078, 13.302]]}, "notes_on_the_results": {"known_limit": "Where our DFT code holds a lanthanide's 4f shell in the core, it uses pslibrary's PAW files with an added f projector. That projector was set by agreement with VASP, so a repeat in VASP isn't wholly independent. "}, "run_times": ["melt and quench of 2 cells with the learned potential PET-MAD, 64 runs (165 atoms): 2,816 to 5,030 s each on 4 vCPUs (AMD EPYC, Intel Xeon).", "r²SCAN relaxation in our DFT code, 128 runs (165 atoms): 167 to 1,316 s each on 16 vCPUs (AMD EPYC, Intel Xeon).", "HSE06 single point in our DFT code, 4 runs (165 atoms): 504 to 948 s each on 16 vCPUs (AMD EPYC, Intel Xeon)."]}